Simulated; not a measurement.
{"property": "core-level binding energies and their shifts (XPS)", "surface": "amorphous InGaZnO₄ with 6.9 OH per nm²", "species": "Ta(NMe2)5 (pentakis(dimethylamido)tantalum), after a reaction on the surface. It has become C10H31N5Ta (with H from the slab, bonded to the surface's Ga and O). Within the slab 1 Ga–O and 1 O–H bonds opened.", "structure_from": "r²SCAN+rVV10 in our DFT code relaxed it, after a search with a learned potential. That search was for the whole adsorbate and met this product on the way, so other products may lie lower, and the barrier to it wasn't calculated. In that functional it lies at -1.96 eV from the clean slab and the free adsorbate.", "series": ["Core levels of the products of the adsorption of compounds of Ta on amorphous InGaZnO₄ with 6.9 OH per nm², changing the ligands", "Core levels of the products of the adsorption of Ta(NMe2)5 on hydroxylated amorphous oxides, changing the oxide"], "slab": "The slab was cut from a glass that the learned potential PET-MAD-S 1.6 quenched from the melt, and that r²SCAN+rVV10 relaxed to zero stress. Its lower part is held, and carries three split water molecules. That potential placed the water, and annealed the slab, and r²SCAN+rVV10 then chose among several forms. Here its cell has 55 O, 12 Zn, 12 In, 12 Ga, 44 H, Ta, 10 C and 5 N in all, on 1.16 nm², which makes 0.86 of the added species per nm². This is one patch of 1.2 nm² of one glass, whose sites differ from each other and from other patches'. The clean face is metastable, as a rearranged form of a slab of 105 atoms lies about 0.4 eV lower in r²SCAN+rVV10.", "definition": "A binding energy is the energy that takes one electron out of that atom's core shell, with the other electrons relaxed and the nuclei held, as in the main line of an X-ray photoelectron spectrum (XPS). It counts from the clean face's vacuum level, with the substrate's own lines held where they are on the clean face, as spectra are aligned in practice. A measured spectrum counts from the sample's Fermi level, and so lies several eV lower, so it's the distances between the lines here, the substrate's included, that compare with one. A shift is this line less the other, so that a positive one is a higher binding energy. Its initial-state part is the change in the depth of the shell's Kohn–Sham level without a hole, and its final-state part is the rest, which is negative where the hole is better screened. Satellites, multiplets and vibrations are left out.", "method": "Plane-wave PAW DFT in VASP 6.6.1, in r²SCAN, HSE06 and PBEsol, all on that one structure, with a cutoff of 450 eV, real-space projectors, Gaussian smearing of 0.05 eV, the Γ point, and the Coulomb kernel cut off across the vacuum. The PAW files are O, Zn, In_d, Ga_d, H, Ta_pv, C and N_GW. Each energy is the difference of two self-consistent total energies, with and without the hole (ΔSCF). The hole is spherical and has no spin, and the rest of the core is frozen. The runs have no spin. The electron leaves the slab. Our own classical correction turns the thin slab, with a hole in every cell, into a thick solid with one hole. It treats the hole as a charge in a layered dielectric (after Komsa and Pasquarello, Phys. Rev. Lett. 110, 095505, 2013), whose permittivity is the slab's own answer to a field in r²SCAN. With a hole the bands' fillings are held, with few or no empty bands, so VASP's warnings of too few bands and of their order are expected. The energy is minimised until a step gains under 3 meV, or for at most 16 steps (twice, if those still gain over 30), in PBEsol from the ground state's orbitals, and then in each other functional from the last one's. That aims at the state which grows out of the ground state, though where the hole pulls an empty level down, electrons can drift into it. Charges are Bader's, from critic2, and count the hole's own. They're only a rough guide to a shift, since a hole makes its atom's basin swell, and the border between two atoms of one element moves easily. So a species' gain of Bader electrons overstates what the hole draws from the slab, most of all where its atom is bonded to the surface. A bond here is a distance within about 0.4 Å of the sum of two covalent radii.", "scale": "The calculation gives only differences, so each functional is made to match one measured line of each element, which no shift depends on: Ta 4f7/2 at 21.6 eV from the Fermi level in tantalum (as given by the X-Ray Data Booklet), with HSE06 made to match r²SCAN on TaCl5 gas instead; N 1s at 405.52 eV in NH3 gas (as given by Jana and Herbert, 2023); C 1s at 290.84 eV in CH4 gas (as given by Wang and Chong, 2025); O 1s at 539.9 eV in H2O gas (as given by Ozaki et al., 2016); Ga 2p3/2 at 1116.4 eV from the Fermi level in gallium (as given by the X-Ray Data Booklet), with HSE06 made to match r²SCAN on GaMe3 gas instead; In 3d5/2 at 443.9 eV from the Fermi level in indium (as given by the X-Ray Data Booklet), with HSE06 made to match r²SCAN on InMe3 gas instead; Zn 2p3/2 at 1021.8 eV from the Fermi level in zinc (as given by the X-Ray Data Booklet), with HSE06 made to match r²SCAN on ZnMe2 gas instead. ", "known_errors": "Our lab check was on OH, water and small molecules on oxides, half of them on TiO₂. r²SCAN missed 14 measured shifts between two lines of one element in one sample by 0.30 eV on average, or 11% of their mean size (HSE06 by 0.31 eV and PBEsol by 0.29 eV), and by 1.1 at most, and had the right sign in 14 of the 14 of 0.2 eV or more. It missed 4 distances between lines of unlike elements by 0.34 eV on average, or 0.16% (HSE06 by 0.26 eV and PBEsol by 0.53 eV), and by 0.5 at most. That met our own marks. It had no case like this one, with such a species on this sort of substrate, so these values' errors may be larger. A transition metal's own line in a compound is less sure: r²SCAN missed 6 measured shifts of Ti, Cr, Fe and Co between gases by 0.45 eV on average, or 18% (HSE06 by 0.30 eV). The scale of Ta, Ga, In and Zn is set in a metallic crystal, and carries over to other materials less well. On such scales r²SCAN's binding energies of gases were off from measurements by -0.1 to +0.1 eV for Sn, -1.2 to -0.3 eV for Ti, -1.1 to -0.3 eV for Cr, +0.3 to +0.4 eV for Fe and +0.2 to +0.9 eV for Co (at most 0.3%), and no other element was tested. A distance between such a line and another element's has that error too, and shifts between like compounds should be surer. On the molecules by which we chose the PAW files, r²SCAN's shifts differed on average from those of all-electron PySCF, whose whole core relaxes, by 0.19 eV for Ta (6%; 3 molecules; 0.07 eV in the final-state part alone), 0.04 eV for N (1%; 8 molecules; 0.02 eV in the final-state part alone), 0.05 eV for C (1%; 10 molecules; 0.03 eV in the final-state part alone), 0.03 eV for O (2%; 8 molecules; 0.05 eV in the final-state part alone), 0.04 eV for Ga (2%; 4 molecules; 0.29 eV in the final-state part alone), 0.04 eV for In (2%; 3 molecules; 0.08 eV in the final-state part alone) and 0.14 eV for Zn (6%; 3 molecules; 0.29 eV in the final-state part alone). In tests on a few insulators and semiconductors, a line moved by 0.03 eV on average and 0.16 at most with the holes twice as far apart, at the same coverage (21 holes, in PBEsol); by 0.03 eV on average and 0.10 at most with a thicker slab (9 holes, in PBEsol); by 0.01 eV on average and 0.08 at most with a finer k-mesh (15 holes, in PBEsol); by 0.03 eV on average and 0.13 at most with a cutoff of 600 eV and exact projectors (9 holes, in r²SCAN). Between our thin slabs of one compound, the distance of the substrate's own lines from each other varies by up to about 0.4 eV (0.7 in SrTiO₃). No shift of a surface species from a free molecule was checked against measurements, and such a one also has the error of the face's vacuum level. The lines are for this coverage, and include the field of the species in the other cells. In three PBEsol tests outside metals, a quarter of the coverage moved a line by 0.14 to 0.37 eV, or 14 to 27% of the species' change to the vacuum level. A line also depends on its structure: bonds 0.02 Å shorter moved one molecule's Hf 4f by 0.22 eV.", "substrate": {"about": "Its own lines are of a hole on one atom near the clean slab's middle, which is only 5 Å under its outermost atoms, moved by their initial-state shifts to the mean of that element's atoms there.", "binding_energy_eV": {"In 3d5/2": {"r²SCAN": 448.97, "HSE06": 449.05, "PBEsol": 448.82}, "Ga 2p3/2": {"r²SCAN": 1121.72, "HSE06": 1121.84, "PBEsol": 1121.49}, "Zn 2p3/2": {"r²SCAN": 1025.85, "HSE06": 1025.97, "PBEsol": 1025.75}, "O 1s": {"r²SCAN": 534.55, "HSE06": 534.54, "PBEsol": 534.64}}, "standard_deviation_of_those_atoms'_levels_in_r²SCAN_eV": {"In": 0.35, "Ga": 0.36, "Zn": 0.21, "O": 0.43}, "electronic_permittivity_in_the_slab's_middle_in_r²SCAN": 4.0, "change_of_the_vacuum_level_from_the_clean_face's_in_r²SCAN_eV": -0.83}, "lines": [{"line": "Ta 4f7/2", "atom": "Ta1", "which_is": "Ta in C10H31N5Ta, bonded to 5 N, and to O of the surface", "atoms_like_it_with_itself": 1, "bond_lengths_ang": {"N": [2.0, 2.01, 2.06, 2.38, 2.42], "surface O": [1.98]}, "height_over_the_clean_face's_outermost_heavy_atom_ang": 1.7, "binding_energy_eV": {"r²SCAN": 30.04, "HSE06": 30.08, "PBEsol": 29.46}, "shifts": [{"from": "free Ta(NMe2)5's Ta bonded to 5 N", "eV": {"r²SCAN": 0.66, "HSE06": 0.74, "PBEsol": 0.57}, "initial-state_part_in_r²SCAN_eV": 1.55, "final-state_part_in_r²SCAN_eV": -0.89}], "in_r²SCAN": {"bader_charge_without_and_with_the_hole_e": [2.66, 2.37], "species'_gain_of_bader_electrons_with_the_hole": 0.29, "correction_for_the_hole's_images_already_included_eV": 3.25}}, {"line": "N 1s", "atom": "N2", "which_is": "N in C10H31N5Ta, bonded to 2 C and Ta, and to Ga of the surface", "atoms_like_it_with_itself": 1, "bond_lengths_ang": {"C": [1.48, 1.49], "Ta": [2.42], "surface Ga": [1.98]}, "height_over_the_clean_face's_outermost_heavy_atom_ang": 1.0, "binding_energy_eV": {"r²SCAN": 403.42, "HSE06": 403.54, "PBEsol": 403.51}, "shifts": [{"from": "free Ta(NMe2)5's N bonded to 2 C and Ta (the mean of 5 such atoms, at 402.88 eV in r²SCAN, which lie from 402.74 to 403.32)", "eV": {"r²SCAN": 0.53, "HSE06": 0.6, "PBEsol": 0.46}, "initial-state_part_in_r²SCAN_eV": 1.38, "final-state_part_in_r²SCAN_eV": -0.85}], "in_r²SCAN": {"bader_charge_without_and_with_the_hole_e": [-1.26, -1.19], "species'_gain_of_bader_electrons_with_the_hole": 0.23, "correction_for_the_hole's_images_already_included_eV": 3.14}}, {"line": "C 1s", "atom": "C3", "which_is": "C in C10H31N5Ta, bonded to 3 H and N", "atoms_like_it_with_itself": 10, "bond_lengths_ang": {"H": [1.08, 1.09, 1.1], "N": [1.47]}, "height_over_the_clean_face's_outermost_heavy_atom_ang": 2.5, "binding_energy_eV": {"r²SCAN": 290.63, "HSE06": 290.7, "PBEsol": 290.53}, "shifts": [{"from": "free Ta(NMe2)5's C bonded to 3 H and N", "eV": {"r²SCAN": -0.04, "HSE06": 0.01, "PBEsol": -0.11}, "initial-state_part_in_r²SCAN_eV": 0.74, "final-state_part_in_r²SCAN_eV": -0.78}], "in_r²SCAN": {"bader_charge_without_and_with_the_hole_e": [0.4, -0.78], "species'_gain_of_bader_electrons_with_the_hole": 0.13, "range_of_the_like_atoms'_initial-state_shifts_from_this_one_eV": [-0.27, 0.2], "correction_for_the_hole's_images_already_included_eV": 3.26}}, {"line": "N 1s", "atom": "N4", "which_is": "N in C10H31N5Ta, bonded to H, 2 C and Ta", "atoms_like_it_with_itself": 1, "bond_lengths_ang": {"H": [1.09], "C": [1.47, 1.47], "Ta": [2.38]}, "hydrogen_bonds": ["donated to O, 1.45 Å from the H"], "height_over_the_clean_face's_outermost_heavy_atom_ang": 1.5, "binding_energy_eV": {"r²SCAN": 403.86, "HSE06": 403.97, "PBEsol": 403.9}, "shifts": [{"from": "free Ta(NMe2)5's N bonded to 2 C and Ta (the mean of 5 such atoms, at 402.88 eV in r²SCAN, which lie from 402.74 to 403.32)", "eV": {"r²SCAN": 0.97, "HSE06": 1.03, "PBEsol": 0.85}, "initial-state_part_in_r²SCAN_eV": 1.45, "final-state_part_in_r²SCAN_eV": -0.48}], "in_r²SCAN": {"bader_charge_without_and_with_the_hole_e": [-1.25, -1.21], "species'_gain_of_bader_electrons_with_the_hole": 0.14, "correction_for_the_hole's_images_already_included_eV": 3.19}}, {"line": "N 1s", "atom": "N5", "which_is": "N in C10H31N5Ta, bonded to 2 C and Ta", "atoms_like_it_with_itself": 3, "bond_lengths_ang": {"C": [1.45, 1.46], "Ta": [2.01]}, "height_over_the_clean_face's_outermost_heavy_atom_ang": 2.3, "binding_energy_eV": {"r²SCAN": 402.95, "HSE06": 403.04, "PBEsol": 403.07}, "shifts": [{"from": "free Ta(NMe2)5's N bonded to 2 C and Ta (the mean of 5 such atoms, at 402.88 eV in r²SCAN, which lie from 402.74 to 403.32)", "eV": {"r²SCAN": 0.06, "HSE06": 0.1, "PBEsol": 0.02}, "initial-state_part_in_r²SCAN_eV": 0.97, "final-state_part_in_r²SCAN_eV": -0.91}], "in_r²SCAN": {"bader_charge_without_and_with_the_hole_e": [-1.27, -1.19], "species'_gain_of_bader_electrons_with_the_hole": 0.16, "range_of_the_like_atoms'_initial-state_shifts_from_this_one_eV": [-0.06, 0.13], "correction_for_the_hole's_images_already_included_eV": 3.26}}, {"line": "O 1s", "atom": "O6", "which_is": "surface O bonded to Zn and Ga, and to Ta of the species", "atoms_like_it_with_itself": 1, "bond_lengths_ang": {"Zn": [1.95], "Ga": [2.18], "species Ta": [1.98]}, "height_over_the_clean_face's_outermost_heavy_atom_ang": -0.2, "binding_energy_eV": {"r²SCAN": 534.88, "HSE06": 534.86, "PBEsol": 534.98}, "shifts": [{"from": "the substrate's own line", "eV": {"r²SCAN": 0.33, "HSE06": 0.32, "PBEsol": 0.34}, "initial-state_part_in_r²SCAN_eV": 0.37, "final-state_part_in_r²SCAN_eV": -0.04}], "in_r²SCAN": {"bader_charge_without_and_with_the_hole_e": [-1.25, -0.79], "correction_for_the_hole's_images_already_included_eV": 3.11}}, {"line": "Ga 2p3/2", "atom": "Ga7", "which_is": "surface Ga bonded to 3 O, and to N of the species", "atoms_like_it_with_itself": 1, "bond_lengths_ang": {"O": [1.83, 1.86, 1.89], "species N": [1.98]}, "height_over_the_clean_face's_outermost_heavy_atom_ang": -1.0, "binding_energy_eV": {"r²SCAN": 1122.04, "HSE06": 1122.18, "PBEsol": 1121.79}, "shifts": [{"from": "the substrate's own line", "eV": {"r²SCAN": 0.32, "HSE06": 0.34, "PBEsol": 0.3}, "initial-state_part_in_r²SCAN_eV": 0.2, "final-state_part_in_r²SCAN_eV": 0.12}], "in_r²SCAN": {"bader_charge_without_and_with_the_hole_e": [1.83, 2.19], "correction_for_the_hole's_images_already_included_eV": 3.02}}, {"line": "O 1s", "atom": "O8", "which_is": "surface O bonded to Ga and In", "atoms_like_it_with_itself": 1, "bond_lengths_ang": {"Ga": [1.84], "In": [2.01]}, "hydrogen_bonds": ["accepted from N, 1.45 Å from the H"], "height_over_the_clean_face's_outermost_heavy_atom_ang": -0.4, "binding_energy_eV": {"r²SCAN": 534.26, "HSE06": 534.23, "PBEsol": 534.4}, "shifts": [{"from": "the substrate's own line", "eV": {"r²SCAN": -0.29, "HSE06": -0.3, "PBEsol": -0.25}, "initial-state_part_in_r²SCAN_eV": -0.5, "final-state_part_in_r²SCAN_eV": 0.21}], "in_r²SCAN": {"bader_charge_without_and_with_the_hole_e": [-1.23, -0.76], "correction_for_the_hole's_images_already_included_eV": 3.01}}], "agreement_of_the_functionals": {"shifts_whose_sign_they_agree_on": 6, "shifts_whose_sign_they_disagree_on": 0, "other_shifts_within_0.1_eV_of_zero_in_one_or_more": 2, "their_mean_span": "0.10 eV, or 25% of the shifts' mean size"}, "clean_face's_top_atoms'_binding_energies_in_r²SCAN_eV": ["O bonded to H, Ga and In, 2.7 Å deep: 535.99", "O bonded to H, Ga and In, 0.3 Å deep: 537.20", "Ga bonded to 4 O, 2.0 Å deep: 1121.90", "Ga bonded to 4 O, 2.5 Å deep: 1122.23", "O bonded to H and Ga, 0.0 Å deep: 536.09", "O bonded to H and Ga, 0.4 Å deep: 536.46", "O bonded to H and 2 Zn, 1.8 Å deep: 536.45", "O bonded to H, In and Zn, 0.5 Å deep: 535.83", "Ga bonded to 5 O, 1.8 Å deep: 1122.26"], "structure": {"about": "In Å, with z along the outward normal. The atoms with lines are numbered, and the rest of the species and the slab's nearest atoms follow.", "cell_ang": [[10.829, 0.0, 0.0], [0.318, 10.751, 0.0], [0.0, 0.0, 28.0]], "atoms": ["Ta1 0.00 0.00 0.00", "N2 -2.30 -0.05 -0.75", "C3 0.73 -3.14 0.76", "N4 -0.06 -2.37 -0.22", "N5 0.08 1.94 0.55", "O6 0.22 0.25 -1.95", "Ga7 -2.34 -0.24 -2.72", "O8 1.56 -2.26 -2.18", "H 0.64 -2.29 -1.05", "C -3.33 -0.94 -0.15", "C -2.87 1.30 -0.54", "H -4.29 -0.78 -0.64", "H -3.07 -1.99 -0.25", "H -3.44 -0.71 0.91", "H -2.20 2.07 -0.91", "H -3.04 1.47 0.53", "H -3.84 1.42 -1.04", "C -1.09 -3.27 -0.74", "H 0.10 -3.50 1.57", "H 1.53 -2.53 1.17", "H 1.18 -4.01 0.27", "H -1.68 -2.77 -1.50", "H -1.76 -3.61 0.06", "H -0.63 -4.15 -1.20", "C 1.30 2.69 0.29", "C -0.81 2.72 1.38", "H 1.80 2.37 -0.63", "H 2.01 2.58 1.12", "H 1.08 3.76 0.18", "H -0.26 3.17 2.22", "H -1.61 2.11 1.79", "H -1.27 3.55 0.82", "C -1.43 -1.52 2.41", "N -0.58 -0.44 1.93", "C -0.17 0.32 3.10", "H -1.76 -2.16 1.60", "H -2.32 -1.12 2.92", "H -0.89 -2.14 3.15", "H 0.33 -0.34 3.82", "H 0.52 1.12 2.84", "H -1.04 0.76 3.63", "C 2.65 -0.40 1.49", "N 1.98 -0.19 0.22", "C 2.99 -0.03 -0.81", "H 1.95 -0.63 2.28", "H 3.37 -1.23 1.41", "H 3.23 0.49 1.77", "H 3.70 0.76 -0.52", "H 3.57 -0.95 -0.94", "H 2.55 0.23 -1.77", "O -4.04 -0.82 -3.08", "Ga 0.78 -1.21 -3.47", "O -2.02 1.43 -3.45", "O -1.16 -1.46 -3.55", "Zn -0.14 1.89 -2.94", "In 2.14 -3.91 -3.18", "H -1.31 -7.09 -1.25", "H 1.17 -6.06 -1.82", "H 2.28 0.81 -3.92", "H 4.26 -2.47 -2.48", "H -4.24 -0.64 -4.00", "O -4.59 3.13 -2.45", "O -0.67 -7.11 -1.97", "O -0.55 -4.34 -3.86", "O 1.49 -2.38 -4.89", "O 1.73 0.15 -4.39", "Ga -1.84 -3.04 -4.26", "H 4.01 2.39 -2.75", "O 3.45 2.21 -3.53", "O 1.99 -5.83 -2.27", "O 4.27 -3.30 -2.97", "Ga -3.32 2.74 -3.70", "H -4.71 4.08 -2.39", "Zn -1.03 -6.16 -3.63"]}, "run_times": ["the ground state of a slab in VASP, in PBEsol and then r²SCAN and then HSE06, with its answer to a field (151 atoms): 1,771 s on 16 vCPUs (AMD EPYC).", "a core hole of a slab in VASP, in PBEsol and then r²SCAN and then HSE06, 8 runs (151 atoms): 1,470 to 2,371 s each on 16 vCPUs (AMD EPYC)."]}